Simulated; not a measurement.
{"formula": "Sc4Ru2GaSn", "space_group": "R-3m", "property": "Mössbauer parameters", "of": {"nucleus": "119Sn"}, "method": {"name": "r²SCAN", "program": "dft", "known_error": "In our tests its isomer shifts missed 27 measured ones by 0.12 mm/s on average, and its splittings were typically a quarter off, and too large for tin(II)."}, "notes": ["The parameters are for atoms at rest. Velocities are for the γ ray of 23.87 keV. The splitting has the sign of eQVzz, for the excited level's tabulated quadrupole moment Q of −132 mb (Stone, IAEA, INDC(NDS)-0833, 2021).", "The isomer shift is against CaSnO₃ or SnO₂, from the density at the nucleus by a straight line that is fitted to the measured shifts of 27 sites. How well it ranks similar crystals hasn't been tested.", "Spin–orbit coupling is left out, which can move the gradients at and beside Sn. In our tests it moved some heavy elements' by next to nothing, and Bi's in Bi₂Se₃ by over half."], "values": {"sites": {"Sn": {"isomer_shift_mm_per_s": 1.74, "quadrupole_splitting_mm_per_s": -0.05, "Vzz_1e21_V_per_m2": 0.57, "asymmetry": 0, "Vzz_axis": "along c (towards a neighbouring Sc)"}}}, "structure": {"cell": {"a": 4.68, "c": 23.021}, "sites": [["Sc", "6c", 0, 0, 0.121], ["Sc", "6c", 0, 0, 0.3717], ["Ru", "6c", 0, 0, 0.2499], ["Ga", "3a", 0, 0, 0], ["Sn", "3b", 0, 0, 0.5]], "relaxed_in": "r²SCAN", "starting_structure": "a calculated one from the Alexandria database"}, "ground_state": {"method": "r²SCAN", "program": "dft", "energy_above_hull_meV_per_atom": 93, "magnetic_order": "none"}, "notes_on_the_results": {"notes": ["By Löwdin's projections, Sn's valence shell holds 1.37 s and 3.30 p electrons, of which the p orbital along the axis of Vzz holds 1.10 electrons, and the two across it 1.10 each on average. These counts move charge from anions to cations, so they compare only between sites with like neighbours, and to about 0.03 electron. In our tests an imbalance of under 0.2 electron followed the gradient poorly. In a few test crystals an s electron was worth about +3.6 mm/s of shift, and a p electron −0.4."]}, "run_times": {"this_property": ["r²SCAN single point with electric field gradients (8 atoms, 2,916 k-points): 12 s on 16 vCPUs (AMD EPYC).", "r²SCAN single point with electric field gradients (8 atoms, 1,372 k-points): 22 s on 4 vCPUs (AMD EPYC).", "r²SCAN single point (8 atoms, 784 k-points): 22 s on 4 vCPUs (AMD EPYC).", "Together these used 6.1 vCPU-minutes."]}}